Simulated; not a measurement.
{"formula": "YHfSn", "space_group": "P4/nmm", "property": "optical response and colour of a metal", "method": {"name": "r²SCAN", "program": "dft", "known_error": "In our tests on 21 metals, its reflectance near 633 nm missed the measured one by 4 percentage points in the median, but by 19 to 28 in copper, TiN and AuAl₂, and in an earlier test by 38 in VN."}, "notes": ["The spectrum is that of independent particles, without local fields or spin–orbit coupling. The free electrons' damping isn't calculated, but taken as 0.1 eV. The transitions between bands are smeared by 0.1 eV, and their lifetimes, which would smooth peaks and dips, are left out.", "A reflectance is a flat surface's at normal incidence, and the colour is that of its mirror reflection in daylight. They and ε are means over polarisations. The film is free-standing and has that mean ε, and the sunlight is AM1.5G. The sphere is far smaller than the wavelength, and a value for a range is a mean over photon energy.", "These are the figures of the magnetic order that is given, and can change much with that order. The plasma energy and colour can be far off if the moments are false.", "The lowest plasmon is taken as the first energy at which ε₁ rises through zero with an ε₂ under 2, or under 5 if that zero is sharp. The strongest peak of energy loss can lie far higher. Over 8 eV ε₁ often grazes zero, so the plasmon can be many eV wide, and another zero could have counted. Its energy hasn't been tested against measurement."], "caution": "The crystal's structure or ground state is in some doubt; see the notes after the results.", "structure": {"origin_choice": 2, "cell": {"a": 4.356, "c": 8.166}, "sites": [["Y", "2c", 0.25, 0.25, 0.3383], ["Hf", "2a", 0.75, 0.25, 0], ["Sn", "2c", 0.25, 0.25, 0.7353]], "relaxed_in": "r²SCAN", "starting_structure": "a calculated one from the Open Quantum Materials Database"}, "values": {"unscreened_plasma_energy_of_free_electrons_eV": 2.71, "least_unscreened_plasma_energy_over_polarisations_eV": 1.64, "polarisation_of_plasmon_and_onset": "across c", "lowest_plasmon_eV": 14.42, "interband_onset_eV": null, "reflectance_percent": {"450 nm": 48, "550 nm": 48, "633 nm": 50, "650 nm": 49}, "permittivity_at_633_nm": {"ε1": 4.5, "ε2": 19}, "interband_ε2": {"0.5 eV": 38, "0.75 eV": 30, "1 eV": 18, "1.25 eV": 13, "1.5 eV": 18, "2 eV": 18, "3 eV": 9.9, "5 eV": 9.7}, "colour_CIELAB": {"L*": 75, "a*": 0, "b*": 1, "C*": 1}, "sunlight_absorbed_by_an_opaque_piece_percent": 51, "daylight_through_a_10_nm_film_percent": 26, "width_of_hyperbolic_range_eV": 0.0, "absorption_of_a_small_sphere_in_water_um2_per_um3": {"400 to 700 nm": 17, "700 to 1350 nm": 6.3}, "mean_interband_ε2_from_800_to_2500_nm": 22}, "ground_state": {"method": "r²SCAN", "program": "dft", "energy_above_hull_meV_per_atom": 17, "magnetic_order": "ferromagnetic", "kind_of_order_is_decided_in_this_method": false}, "notes_on_the_results": {"notes": ["The free electrons' plasma energy is 2.71 eV (3.1 across c and 1.6 along c). The plasmon is given for light polarised across c, where the crystal conducts best. That polarisation's ε₁ first rises through zero at 1.07 eV, but with an ε₂ of 14 that is too damped to count as a plasmon. The lowest zero that is sharp, or has little loss, is the plasmon at 14.42 eV.", "Up to 8 eV, the mean ε₂ of the transitions between bands has local peaks of 19 at 1.8 eV and 11 at 5.4 eV. For light polarised across c, the ε₂ of the transitions between bands is already over 1 at 0.3 eV, the lowest energy that is looked at, so no onset is given. A clear window, in which it stays under 1 just above the plasmon, is looked for only where the plasmon lies under 5 eV.", "At 633 nm, by axis, ε is 7.5 + 18i across c and −1.5 + 21i along c. Depending on the polarisation, it reflects 47% across c and 56% along c, a contrast of 9 points.", "Between 0.5 and 5 eV, a small sphere of it in water absorbs with its most prominent peak at 4.36 eV, where its cross-section for each volume is 45 μm² per μm³ and ε is 0.57 + 7.4i for the polarisation that absorbs most. The sphere's plasmon needs ε₁ near −3.5 and a small ε₂.", "From 0.3 eV, the lowest energy that is looked at, to 1.07 eV, ε₁ is negative for one polarisation and positive for another, and that is the widest of several such stretches. But to count as hyperbolic it has to be larger in size than ε₂ in both, and no such range is 0.05 eV wide. Within that stretch it comes nearest at 0.52 eV, where ε is −19 + 46i across c and 14 + 34i along c.", "The remaining notes are on the crystal's structure and ground state.", "The magnetic order is undecided, since the lowest states are too close to rank with confidence. DFT often gives a metal weak moments that the real one lacks, so this one's may not be real."]}, "run_times": {"this_property": ["r²SCAN single point with independent-particle optics (6 atoms, 576 k-points, 116 bands, k·p interpolation between the k-points, spin-polarised): 2.4 min on 4 vCPUs (AMD EPYC)."]}}